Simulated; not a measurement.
{"what": "The least recoil energy that knocks TiO₂ off a surface, as in sputtering and in the ion step of plasma atomic layer etching", "surface": "bare TiN(100), then modified (N replaced by O: 4 in the cell, or 5.6 per nm²)", "kick": "It's given to the group TiO₂, led by its Ti, with ligands that it shared with its neighbours, along the outward normal. All its atoms get the same velocity, whereas a real collision usually hits one. Of a recoil of the Ti alone, only 60% would be the motion of the group as a whole, so its threshold could be quite different.", "series": "Other records change the material, its ending, the modifier, its coverage, the kicked atoms or the angle.", "method": "Born–Oppenheimer molecular dynamics in plane-wave PAW DFT, with r²SCAN in VASP, a cutoff of 400 eV and no dipole correction. It has a shifted 2×2 mesh, Gaussian smearing of 0.2 eV, whose free energy it follows, and the PAW files N, O and Ti_pv.", "search": "The kicked atoms are given one common velocity, and the rest start still, at 0 K. Velocity Verlet moves them on VASP's forces, with no thermostat and a time step that keeps each move under about 0.1 Å. As bonds stretch, the electrons are solved again from spin-polarised starts, and a lower state is taken. A trial near the threshold then goes back to about where that state became the lower. The energy that it still gains is added to the outward motion of the kicked atoms and their ligands. A trial ends once the leading atom has turned back, or has come clear, with whatever it carries, by 2.5 Å more than the covalent radii's sum and at least 4 Å, or by 0.8 Å less once it's over the whole slab and pulled by under 0.2 eV/Å. One that does neither in 1.6 ps or 700 steps, or that nears the slab's next image, counts as not leaving. One that is clear counts as leaving if it has energy to spare. That is its kinetic energy along the normal, less the binding that remains and the numerical drift of the total energy, of which a hot molecule, or one with atoms that weren't kicked, is charged only its rise's share. The binding comes from the slab and the fragment calculated apart, each neutral and as it stands. Kicks are tried until one that takes it off and one that doesn't lie within 6%. That assumes that a stronger kick never does less, which can fail where the atom runs into others or can take them with it. Where that seemed likely, a weaker kick was tried too.", "limits": "This is one site and one direction, and counts only the first flight. What leaves is taken to be neutral, and the electrons stay in their lowest state that was found. Their total spin is free to change, which a real flight may be too quick for, and would then cost more. There are no vibrations, which would spread the threshold, and no spin–orbit coupling, which would lower it for a heavy open-shell atom. It isn't the ion energy at which sputtering begins, since an ion passes on only part of its energy, and that has to be turned outwards.", "check_against_measurements": "Three thresholds in r²SCAN were checked against electron-beam damage. A threshold's largest part is the energy to free an atom, which was checked by 24 elements' cohesive energies, without zero-point or spin–orbit terms. In r²SCAN those are a mean of 0.36 eV (6%) off, and the differences between elements 0.51 eV (25%), of which 94% have the right sign. The three thresholds meet the marks that were set beforehand, and those differences miss theirs, of 20%. Neither check has a surface of this sort, so it's unchecked.", "slab": "Ti₃₂N₂₈O₄, over 71 Å². The slab was cut from the bulk crystal, with 4 atomic layers. The lowest 2 are held at the bulk's places. The modified layer is the lowest, in r²SCAN+rVV10 in our DFT code, of those that learned potentials proposed after 8,952 trial structures. A plasma leaves a layer that is less ordered, and often thicker. Its lattice is r²SCAN+rVV10's, from our DFT code. Its free atoms were relaxed in r²SCAN in VASP, to a largest force of 0.03 eV/Å.", "threshold_in_r²SCAN": {"eV": 16.7, "between_eV": [16.65, 17.42], "found": "where the spare energy vanishes, by interpolation", "the_Ti_leaves_just_above_it_as": "TiO₂", "ratio_to_the_frozen_removal_energy": 1.01}, "the_kicked_atoms": {"about": "In r²SCAN, before the kick. Bonds are judged by distance, up to 1.25 times the covalent radii's sum, but none is counted between a compound's cations, and only one for an H on a non-metal. Bader's charges scatter by about 0.1 e between like atoms.", "kicked_mass_Da": 79.9, "depth_of_the_Ti_under_the_highest_atom_Å": 0.27, "bonds_to_the_rest_Å": {"Ti–N": [2.02, 2.05, 2.05], "O–Ti": [2.2, 2.2, 2.2, 2.2, 2.2, 2.2, 2.23, 2.23]}, "bonds_within_the_group_Å": {"Ti–O": [2.2, 2.2]}, "Bader_charges_e": {"the_kicked_Ti": 1.68, "the_whole_group": -1.18, "mean_of_the_atoms_that_hold_it": {"N": -1.77, "Ti": 1.7}}}, "frozen_removal_energy": {"about": "The energy to take the kicked atoms far away with every atom frozen, theirs and the slab's, as single points on the r²SCAN structure. The slab and the free atoms are each neutral, and each the lowest that a few starting spins led to. The other methods start from r²SCAN's electronic states, and only rVV10 has long-range dispersion. Nothing relaxes, so it's more than a desorption energy.", "eV": {"r²SCAN": 16.5, "r²SCAN+rVV10": 17.0, "PBEsol": 17.11, "RPBE": 14.18}, "the_methods": "agree that it costs energy", "spread_eV": 2.93, "spread_%_of_r²SCAN's": 17.8, "moments_in_r²SCAN_μB": {"free TiO₂": 0, "the slab that is left": 0.0}}, "trials_in_r²SCAN": [{"kick_eV": 15.78, "outcome": "the Ti turned back", "after_fs": 173, "steps_calculated": 82, "highest_rise_of_the_group's_centre_Å": 3.64, "drift_of_the_total_energy_%_of_the_kick": 2.1}, {"kick_eV": 16.65, "outcome": "TiO₂ comes clear, but would fall back", "after_fs": 217, "steps_calculated": 107, "highest_rise_of_the_group's_centre_Å": 5.18, "kinetic_energy_along_the_normal_eV": 0.34, "binding_that_remains_eV": 0.34, "spare_eV": -0.11, "drift_of_the_total_energy_%_of_the_kick": 1.2}, {"kick_eV": 17.42, "outcome": "TiO₂ leaves", "after_fs": 138, "steps_calculated": 77, "highest_rise_of_the_group's_centre_Å": 4.84, "kinetic_energy_along_the_normal_eV": 1.8, "binding_that_remains_eV": 0.36, "spare_eV": 1.27, "gained_by_changes_of_spin_state_eV": 0.07, "drift_of_the_total_energy_%_of_the_kick": 1.4}, {"kick_eV": 19.22, "outcome": "TiO₂ leaves", "after_fs": 99, "steps_calculated": 62, "highest_rise_of_the_group's_centre_Å": 4.44, "kinetic_energy_along_the_normal_eV": 4.24, "binding_that_remains_eV": 0.22, "spare_eV": 3.9, "gained_by_changes_of_spin_state_eV": 0.08, "drift_of_the_total_energy_%_of_the_kick": 0.8}, {"kick_eV": 23.41, "outcome": "TiO₂ leaves", "after_fs": 84, "steps_calculated": 62, "highest_rise_of_the_group's_centre_Å": 4.69, "kinetic_energy_along_the_normal_eV": 8.42, "binding_that_remains_eV": 0.21, "spare_eV": 8.05, "gained_by_changes_of_spin_state_eV": 0.08, "drift_of_the_total_energy_%_of_the_kick": 0.8}], "the_slowest_flight_that_left": {"about": "In r²SCAN, after the kick of 17.42 eV. The rise, the kinetic energy and the pull are along the normal, for the centre of mass of the kicked atoms with any ligands that hung on them, less any that have broken away. Their moment is that within the PAW spheres, which hold only part of it.", "columns": ["fs", "rise_Å", "kinetic_energy_eV", "the_cell's_potential_energy_eV", "pull_back_eV_per_Å", "moment_μB"], "rows": [[8.35, 0.53, 15.69, 1.75, 4.89, 0.0], [17.23, 1.06, 13.24, 3.96, 5.6, 0.98], [26.5, 1.55, 10.26, 6.16, 6.39, 1.05], [36.37, 2.01, 7.54, 7.53, 5.16, 0.83], [50.58, 2.56, 5.55, 9.55, 1.91, 0.31], [63.08, 3.0, 4.68, 10.11, 2.68, 0.68], [79.86, 3.51, 2.99, 12.86, 3.01, 0.81], [99.89, 4.0, 2.19, 12.52, 0.37, 0.07], [122.47, 4.51, 1.92, 13.47, 0.56, 0.26]], "hardest_pull_eV_per_Å": 6.39, "at_a_rise_of_Å": 1.55, "as_TiO₂_comes_clear": {"angle_from_the_normal_deg": 8, "kinetic_energy_of_its_sideways_motion_eV": 0.03, "kinetic_energy_of_its_rotation_and_vibration_eV": 2.46, "kinetic_energy_of_the_slab_eV": 0.83, "largest_move_of_an_atom_of_the_slab_Å": 0.3}}, "tests_of_the_method": {"The frozen removal energy in r²SCAN on a shifted 4×4 mesh": {"eV": 16.65, "difference_eV": 0.15, "difference_%": 0.9}}, "structure": {"about": "In Å, with atoms counted from 0.", "cell": [[8.449, 0.0, 0.0], [0.0, 8.449, 0.0], [0.0, 0.0, 20.5]], "symbols": ["Ti", "Ti", "Ti", "Ti", "Ti", "Ti", "Ti", "Ti", "N", "N", "N", "N", "N", "N", "N", "N", "Ti", "Ti", "Ti", "Ti", "Ti", "Ti", "Ti", "Ti", "N", "N", "N", "N", "N", "N", "N", "N", "Ti", "Ti", "Ti", "Ti", "N", "N", "N", "N", "Ti", "Ti", "Ti", "Ti", "N", "O", "N", "Ti", "Ti", "Ti", "Ti", "N", "N", "N", "N", "Ti", "Ti", "Ti", "Ti", "N", "N", "O", "O", "O"], "positions": [[2.112, 4.224, 2.0], [4.224, 6.336, 2.0], [2.112, 0.0, 2.0], [4.224, 2.112, 2.0], [6.336, 4.224, 2.0], [0.0, 6.336, 2.0], [6.336, 0.0, 2.0], [0.0, 2.112, 2.0], [4.224, 4.224, 2.0], [6.336, 6.336, 2.0], [4.224, 0.0, 2.0], [6.336, 2.112, 2.0], [0.0, 4.224, 2.0], [2.112, 6.336, 2.0], [0.0, 0.0, 2.0], [2.112, 2.112, 2.0], [4.224, 4.224, 4.112], [6.336, 6.336, 4.112], [4.224, 0.0, 4.112], [6.336, 2.112, 4.112], [0.0, 4.224, 4.112], [2.112, 6.336, 4.112], [0.0, 0.0, 4.112], [2.112, 2.112, 4.112], [6.336, 4.224, 4.112], [0.0, 6.336, 4.112], [6.336, 0.0, 4.112], [0.0, 2.112, 4.112], [2.112, 4.224, 4.112], [4.224, 6.336, 4.112], [2.112, 0.0, 4.112], [4.224, 2.112, 4.112], [6.337, 4.224, 6.159], [0.0, 6.337, 6.159], [6.337, 0.0, 6.334], [0.0, 2.112, 6.334], [-0.012, 4.236, 6.267], [2.101, 6.348, 6.267], [0.012, -0.012, 6.267], [2.123, 2.101, 6.267], [0.084, 4.141, 8.283], [2.197, 6.252, 8.283], [-0.084, 0.084, 8.283], [2.027, 2.197, 8.283], [4.224, 6.337, 8.548], [4.224, 2.113, 8.393], [-2.112, 0.0, 8.549], [10.561, 0.0, 6.159], [4.224, 2.112, 6.159], [10.561, -4.224, 6.334], [4.224, -2.112, 6.334], [4.212, 0.012, 6.267], [6.325, 2.124, 6.267], [4.236, -4.236, 6.267], [6.348, -2.123, 6.267], [4.308, -0.083, 8.283], [6.421, 2.028, 8.283], [4.141, -4.14, 8.283], [6.252, -2.027, 8.283], [8.449, 2.113, 8.548], [2.112, -4.224, 8.549], [2.112, 0.0, 8.393], [6.336, -4.224, 8.393], [0.0, 6.337, 8.393]], "held_atoms": [0, 1, 2, 3, 4, 5, 6, 7, 8, 9, 10, 11, 12, 13, 14, 15, 16, 17, 18, 19, 20, 21, 22, 23, 24, 25, 26, 27, 28, 29, 30, 31], "kicked_atoms": [40, 62, 63], "direction_of_the_kick": [0, 0, 1], "moves_of_over_0.2_Å_by_the_end_of_the_trial_at_17.42_eV": {"Ti 32": [0.08, -0.01, 0.22], "Ti 33": [0.01, -0.08, 0.22], "Ti 40": [-0.91, 0.92, 4.82], "Ti 41": [0.12, -0.06, 0.16], "N 44": [0.08, -0.1, 0.18], "O 45": [0.01, -0.03, 0.22], "N 46": [0.1, -0.08, 0.18], "Ti 47": [0.01, -0.04, 0.3], "Ti 48": [0.04, -0.02, 0.3], "Ti 55": [0.0, 0.0, 0.28], "Ti 56": [0.06, -0.12, 0.16], "N 59": [0.05, -0.19, -0.09], "N 60": [0.18, -0.05, -0.08], "O 61": [0.03, -0.01, 0.22], "O 62": [0.98, -0.64, 4.86], "O 63": [0.66, -1.0, 4.89]}}, "run_times": ["r²SCAN relaxation in VASP (64 atoms): 601 s on 32 vCPUs (Intel Xeon).", "single point in VASP (r²SCAN), 8 runs (61 to 64 atoms): 136 to 1,101 s each on 32 vCPUs (AMD EPYC, Intel Xeon).", "single points of a free atom or molecule in VASP, in several spin states (r²SCAN), 5 runs (3 atoms): 106 to 283 s each on 16 vCPUs (AMD EPYC, Intel Xeon).", "a leg of a r²SCAN trajectory in VASP, 12 runs (64 atoms): 1,582 to 9,471 s each on 32 vCPUs (AMD EPYC, Intel Xeon).", "single points in VASP (r²SCAN, r²SCAN+rVV10, PBEsol, RPBE), 2 runs (61 to 64 atoms): 253 to 359 s each on 32 vCPUs (AMD EPYC).", "single points of a free atom or molecule in VASP, in several spin states (r²SCAN, r²SCAN+rVV10, PBEsol, RPBE) (3 atoms): 446 s on 16 vCPUs (Intel Xeon).", "r²SCAN single point in VASP, with Bader's charges by critic2 (64 atoms): 197 s on 32 vCPUs (AMD EPYC)."]}